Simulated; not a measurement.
{"material": "β-Al₀.₂₅Ga₁.₇₅O₃/β-Al₀.₂₅In₀.₂₅Ga₁.₅O₃ on β-Al₀.₂₅In₀.₂₅Ga₁.₅O₃(010)", "family": "junctions of β-Ga₂O₃'s alloys", "design": {"substrate": "beta-Al0.25In0.25Ga1.5O3", "face": "010", "first": "beta-Al0.25Ga1.75O3", "second": "beta-Al0.25In0.25Ga1.5O3"}, "junction": "β-Al₀.₂₅Ga₁.₇₅O₃/β-Al₀.₂₅In₀.₂₅Ga₁.₅O₃ on β-Al₀.₂₅In₀.₂₅Ga₁.₅O₃(010)", "structure": "β-gallia", "substrate": "β-Al₀.₂₅In₀.₂₅Ga₁.₅O₃", "face": "(010)", "method": {"program": "dft", "version": "0.2.0 for most permittivities and relaxations of superlattices", "settings": "PAW at 520 eV. Each layer is relaxed in r²SCAN as a strained bulk crystal. Its band edges are those of a dielectric-dependent hybrid, which is PBE0 with its share of exact exchange set once to the inverse of the layer's electronic permittivity in r²SCAN. r²SCAN adds the shifts from a finer k-mesh and from spin–orbit coupling. The potentials at the atoms of an r²SCAN superlattice line up the two layers, whose middles are held while the interfaces relax, and the barriers are the mean of its two interfaces'."}, "check_against_measurements": {"summary": "The barrier for electrons was compared with 10 measured junctions of β-(Al,Ga)₂O₃ on β-Ga₂O₃ (Bhuiyan et al., 2020, 2021 and 2023; Wakabayashi et al., 2018), each a valence offset from photoemission plus measured gaps, with up to 52% Al, which was rounded to eighths. Its mean error was 0.07 eV in a value and 0.12 eV in a change between two junctions, but nine of the ten come from one laboratory and are uncertain by 0.15 to 0.2 eV, and four are on (100), which isn't offered here since its calculated value depends by up to 0.2 eV on where the alloy's cell is cut. The barrier for holes, on which the type of alignment rests, failed its check, and the face's effect, alloys with In or more Al, other substrates and the gaps are unchecked.", "properties": {"barrier for electrons": {"bar": "met", "least_change_taken_as_resolved": "0.2 eV"}}, "failed": {"barrier for holes": "an error in a change of 0.133 eV, against a bar of 0.06 and 0.125 for predicting no change"}}, "warnings": "An alloy is one small ordered cell, the interfaces are undoped, and the atoms don't vibrate. Whether a layer could be grown, or would relax its strain, separate or take another structure, is untested.", "definitions": "The barrier for electrons is the second layer's conduction edge less the first's, and that for holes is the first's valence edge less the second's. Of the four methods, the last is the result, and the only one that the check against measurements speaks of. The substrate only sets the lattice in the plane. Strain is positive under tension, against a lattice that in an alloy is interpolated linearly between calculated ones.", "barriers_from_the_first_layer_into_the_second_eV": {"r²SCAN": {"electrons": -0.188, "holes": 0.048}, "HSE06": {"electrons": -0.202, "holes": 0.042}, "dielectric-dependent hybrid": {"electrons": -0.208, "holes": 0.034}, "that hybrid with spin–orbit coupling": {"electrons": -0.208, "holes": 0.034}}, "calculated_alignment": "between straddling and staggered, as one barrier is under 0.1 eV", "layers": [{"material": "β-Al₀.₂₅Ga₁.₇₅O₃", "is_an_ordered_model_of_an_alloy": true, "strains_along_the_cell_vectors_in_the_plane_percent": [0.92, 1.49], "principal_strains_in_the_plane_percent": [0.78, 1.84], "strain_along_the_growth_percent": -0.94, "mean_bonds_A": {"Al–O": 1.952, "Ga–O": 2.004, "Ga–O in tetrahedra": 1.851}, "electronic_permittivity_r2scan": 3.69, "share_of_exact_exchange": 0.271, "orbitals_of_the_edges_r2scan": {"valence": {"O 2p": 0.984, "Ga 4p": 0.006, "Ga 3d": 0.006}, "conduction": {"O 2s": 0.308, "O 2p": 0.026, "Al 3s": 0.04, "Ga 4s": 0.607, "Ga 4p": 0.018}}, "gap_eV": {"r²SCAN": 3.047, "HSE06": 4.183, "dielectric-dependent hybrid": 5.117, "that hybrid with spin–orbit coupling": 5.118}, "structure_before_relaxing_A": {"symbols": ["O", "O", "O", "O", "O", "O", "O", "O", "O", "O", "O", "O", "Al", "Ga", "Ga", "Ga", "Ga", "Ga", "Ga", "Ga"], "cell": [[5.838, 0.0, 0.0], [-2.859369, 12.045265, 0.0], [0.0, 0.0, 2.999529]], "positions": [[0.170384, 1.987469, 0.0], [2.792123, 2.083831, 0.0], [0.082119, 5.974451, 0.0], [2.896512, 6.070814, 0.0], [0.186507, 9.961434, 0.0], [2.808247, 10.057796, 0.0], [4.326197, 0.048181, 1.499764], [1.616192, 3.938802, 1.499764], [4.237931, 4.035164, 1.499764], [-1.259301, 8.010101, 1.499764], [1.362438, 8.106463, 1.499764], [-1.347566, 11.997084, 1.499764], [3.032682, 4.09539, 0.0], [-0.054052, 7.949875, 0.0], [1.375633, 1.927242, 1.499764], [1.602998, 10.118023, 1.499764], [4.383867, 1.084074, 0.0], [-1.405236, 10.961191, 0.0], [0.024449, 4.938559, 1.499764], [2.954182, 7.106706, 1.499764]]}, "structure_after_relaxing_A": {"symbols": ["O", "O", "O", "O", "O", "O", "O", "O", "O", "O", "O", "O", "Al", "Ga", "Ga", "Ga", "Ga", "Ga", "Ga", "Ga"], "cell": [[5.838, 0.0, 0.0], [-2.859369, 12.045265, 0.0], [0.0, 0.0, 2.994435]], "positions": [[0.177494, 2.003612, 0.0], [2.827312, 2.160506, 0.0], [0.071973, 5.954381, -0.0], [2.891693, 5.9919, -0.0], [0.175707, 9.945737, -0.0], [2.815021, 10.093397, 0.0], [4.33086, 0.058413, 1.497218], [1.644421, 3.952487, 1.497218], [4.179885, 4.078532, 1.497218], [-1.277328, 7.957974, 1.497218], [1.374766, 8.095108, 1.497218], [-1.336313, 12.031837, 1.497218], [3.011043, 4.115033, 0.0], [-0.04418, 7.902692, -0.0], [1.412975, 1.939678, 1.497218], [1.587403, 10.135284, 1.497218], [4.394715, 1.120306, 0.0], [-1.401276, 10.966848, 0.0], [0.002867, 4.890533, 1.497218], [2.947267, 7.058391, 1.497218]]}}, {"material": "β-Al₀.₂₅In₀.₂₅Ga₁.₅O₃", "is_an_ordered_model_of_an_alloy": true, "strains_along_the_cell_vectors_in_the_plane_percent": [0.0, 0.0], "principal_strains_in_the_plane_percent": [0.0, 0.0], "strain_along_the_growth_percent": -0.11, "mean_bonds_A": {"In–O": 2.138, "Ga–O": 2.009, "Al–O": 1.953, "Ga–O in tetrahedra": 1.846}, "electronic_permittivity_r2scan": 3.7, "share_of_exact_exchange": 0.27, "orbitals_of_the_edges_r2scan": {"valence": {"O 2p": 0.985, "Ga 3d": 0.011}, "conduction": {"O 2s": 0.303, "O 2p": 0.037, "In 5s": 0.122, "Ga 4s": 0.486, "Ga 4p": 0.013, "Al 3s": 0.038}}, "gap_eV": {"r²SCAN": 2.907, "HSE06": 4.023, "dielectric-dependent hybrid": 4.943, "that hybrid with spin–orbit coupling": 4.944}, "structure_before_relaxing_A": {"symbols": ["O", "O", "O", "O", "O", "O", "O", "O", "O", "O", "O", "O", "In", "Ga", "Ga", "Al", "Ga", "Ga", "Ga", "Ga"], "cell": [[5.838, 0.0, 0.0], [-2.859369, 12.045265, 0.0], [0.0, 0.0, 3.07]], "positions": [[0.170384, 1.987469, 0.0], [2.792123, 2.083831, 0.0], [0.082119, 5.974451, 0.0], [2.896512, 6.070814, 0.0], [0.186507, 9.961434, 0.0], [2.808247, 10.057796, 0.0], [4.326197, 0.048181, 1.535], [1.616192, 3.938802, 1.535], [4.237931, 4.035164, 1.535], [-1.259301, 8.010101, 1.535], [1.362438, 8.106463, 1.535], [-1.347566, 11.997084, 1.535], [3.032682, 4.09539, 0.0], [-0.054052, 7.949875, 0.0], [1.375633, 1.927242, 1.535], [1.602998, 10.118023, 1.535], [4.383867, 1.084074, 0.0], [-1.405236, 10.961191, 0.0], [0.024449, 4.938559, 1.535], [2.954182, 7.106706, 1.535]]}, "structure_after_relaxing_A": {"symbols": ["O", "O", "O", "O", "O", "O", "O", "O", "O", "O", "O", "O", "In", "Ga", "Ga", "Al", "Ga", "Ga", "Ga", "Ga"], "cell": [[5.838, 0.0, 0.0], [-2.859369, 12.045265, 0.0], [0.0, 0.0, 3.066602]], "positions": [[0.116045, 1.82715, 0.0], [2.734775, 1.92973, 0.0], [0.149248, 6.06958, 0.0], [2.947449, 6.262261, 0.0], [0.217657, 9.993503, 0.0], [2.738168, 10.078665, 0.0], [4.30809, -0.066874, 1.533301], [1.507021, 3.863717, 1.533301], [4.409213, 4.040103, 1.533301], [-1.200898, 8.090508, 1.533301], [1.393173, 8.232829, 1.533301], [-1.392263, 11.906532, 1.533301], [3.017743, 4.115413, 0.0], [0.001959, 8.01616, 0.0], [1.304704, 1.792245, 1.533301], [1.579164, 10.138457, 1.533301], [4.330613, 0.953373, 0.0], [-1.44043, 10.889695, 0.0], [0.070753, 5.041457, 1.533301], [2.994123, 7.278145, 1.533301]]}}], "superlattice": {"thicknesses_A": {"β-Al₀.₂₅Ga₁.₇₅O₃": 10.5, "β-Al₀.₂₅In₀.₂₅Ga₁.₅O₃": 10.7}, "atoms_held": [2, 5, 9, 12, 16, 19, 22, 25, 29, 32, 36, 39, 44, 47, 50, 53, 58, 61, 64, 67, 71, 74, 78, 81, 85, 88, 93, 96, 100, 103, 107, 110, 113, 116, 121, 124, 127, 130, 135, 138], "structure_before_relaxing_A": {"symbols": ["O", "O", "O", "O", "O", "O", "O", "O", "O", "O", "O", "O", "O", "O", "O", "O", "O", "O", "O", "O", "O", "O", "O", "O", "O", "O", "O", "O", "O", "O", "O", "O", "O", "O", "O", "O", "O", "O", "O", "O", "O", "O", "Al", "Al", "Al", "Al", "Ga", "Ga", "Ga", "Ga", "Ga", "Ga", "Ga", "Ga", "Ga", "Ga", "Ga", "Ga", "Ga", "Ga", "Ga", "Ga", "Ga", "Ga", "Ga", "Ga", "Ga", "Ga", "Ga", "Ga", "O", "O", "O", "O", "O", "O", "O", "O", "O", "O", "O", "O", "O", "O", "O", "O", "O", "O", "O", "O", "O", "O", "O", "O", "O", "O", "O", "O", "O", "O", "O", "O", "O", "O", "O", "O", "O", "O", "O", "O", "O", "O", "In", "In", "In", "Ga", "Ga", "Ga", "Ga", "Ga", "Ga", "Ga", "Ga", "Al", "Al", "Al", "Ga", "Ga", "Ga", "Ga", "Ga", "Ga", "Ga", "Ga", "Ga", "Ga", "Ga", "Ga", "Ga", "Ga"], "cell": [[5.838, 0.0, 0.0], [-2.859369, 12.045265, 0.0], [0.0, 0.0, 21.21363]], "positions": [[0.177494, 2.003612, -0.0], [0.177494, 2.003612, 2.994435], [0.177494, 2.003612, 5.98887], [0.177494, 2.003612, 8.983305], [2.827312, 2.160506, 2.994435], [2.827312, 2.160506, 5.98887], [2.827312, 2.160506, 8.983305], [0.071973, 5.954381, -0.0], [0.071973, 5.954381, 2.994435], [0.071973, 5.954381, 5.98887], [0.071973, 5.954381, 8.983305], [2.891693, 5.9919, 2.994435], [2.891693, 5.9919, 5.98887], [2.891693, 5.9919, 8.983305], [0.175707, 9.945737, -0.0], [0.175707, 9.945737, 2.994435], [0.175707, 9.945737, 5.98887], [0.175707, 9.945737, 8.983305], [2.815021, 10.093397, 2.994435], [2.815021, 10.093397, 5.98887], [2.815021, 10.093397, 8.983305], [4.33086, 0.058413, 1.497218], [4.33086, 0.058413, 4.491653], [4.33086, 0.058413, 7.486088], [1.644421, 3.952487, 1.497218], [1.644421, 3.952487, 4.491653], [1.644421, 3.952487, 7.486088], [1.644421, 3.952487, 10.480523], [4.179885, 4.078532, 1.497218], [4.179885, 4.078532, 4.491653], [4.179885, 4.078532, 7.486088], [-1.277328, 7.957974, 1.497218], [-1.277328, 7.957974, 4.491653], [-1.277328, 7.957974, 7.486088], [-1.277328, 7.957974, 10.480523], [1.374766, 8.095108, 1.497218], [1.374766, 8.095108, 4.491653], [1.374766, 8.095108, 7.486088], [-1.336313, 12.031837, 1.497218], [-1.336313, 12.031837, 4.491653], [-1.336313, 12.031837, 7.486088], [-1.336313, 12.031837, 10.480523], [3.011043, 4.115033, -0.0], [3.011043, 4.115033, 2.994435], [3.011043, 4.115033, 5.98887], [3.011043, 4.115033, 8.983305], [-0.04418, 7.902692, 2.994435], [-0.04418, 7.902692, 5.98887], [-0.04418, 7.902692, 8.983305], [1.412975, 1.939678, 1.497218], [1.412975, 1.939678, 4.491653], [1.412975, 1.939678, 7.486088], [1.587403, 10.135284, 1.497218], [1.587403, 10.135284, 4.491653], [1.587403, 10.135284, 7.486088], [1.587403, 10.135284, 10.480523], [4.394715, 1.120306, -0.0], [4.394715, 1.120306, 2.994435], [4.394715, 1.120306, 5.98887], [4.394715, 1.120306, 8.983305], [-1.401276, 10.966848, 2.994435], [-1.401276, 10.966848, 5.98887], [-1.401276, 10.966848, 8.983305], [0.002867, 4.890533, 1.497218], [0.002867, 4.890533, 4.491653], [0.002867, 4.890533, 7.486088], [2.947267, 7.058391, 1.497218], [2.947267, 7.058391, 4.491653], [2.947267, 7.058391, 7.486088], [2.947267, 7.058391, 10.480523], [0.116045, 1.82715, 12.013824], [0.116045, 1.82715, 15.080426], [0.116045, 1.82715, 18.147028], [2.734775, 1.92973, 12.013824], [2.734775, 1.92973, 15.080426], [2.734775, 1.92973, 18.147028], [2.734775, 1.92973, 0.0], [0.149248, 6.06958, 12.013824], [0.149248, 6.06958, 15.080426], [0.149248, 6.06958, 18.147028], [2.947449, 6.262261, 12.013824], [2.947449, 6.262261, 15.080426], [2.947449, 6.262261, 18.147028], [2.947449, 6.262261, 0.0], [0.217657, 9.993503, 12.013824], [0.217657, 9.993503, 15.080426], [0.217657, 9.993503, 18.147028], [2.738168, 10.078665, 12.013824], [2.738168, 10.078665, 15.080426], [2.738168, 10.078665, 18.147028], [2.738168, 10.078665, 0.0], [1.448721, 11.978391, 10.480523], [1.448721, 11.978391, 13.547125], [1.448721, 11.978391, 16.613727], [1.448721, 11.978391, 19.680328], [1.507021, 3.863717, 13.547125], [1.507021, 3.863717, 16.613727], [1.507021, 3.863717, 19.680328], [4.409213, 4.040103, 10.480523], [4.409213, 4.040103, 13.547125], [4.409213, 4.040103, 16.613727], [4.409213, 4.040103, 19.680328], [-1.200898, 8.090508, 13.547125], [-1.200898, 8.090508, 16.613727], [-1.200898, 8.090508, 19.680328], [1.393173, 8.232829, 10.480523], [1.393173, 8.232829, 13.547125], [1.393173, 8.232829, 16.613727], [1.393173, 8.232829, 19.680328], [-1.392263, 11.906532, 13.547125], [-1.392263, 11.906532, 16.613727], [-1.392263, 11.906532, 19.680328], [3.017743, 4.115413, 12.013824], [3.017743, 4.115413, 15.080426], [3.017743, 4.115413, 18.147028], [0.001959, 8.01616, 12.013824], [0.001959, 8.01616, 15.080426], [0.001959, 8.01616, 18.147028], [0.001959, 8.01616, 0.0], [1.304704, 1.792245, 10.480523], [1.304704, 1.792245, 13.547125], [1.304704, 1.792245, 16.613727], [1.304704, 1.792245, 19.680328], [1.579164, 10.138457, 13.547125], [1.579164, 10.138457, 16.613727], [1.579164, 10.138457, 19.680328], [4.330613, 0.953373, 12.013824], [4.330613, 0.953373, 15.080426], [4.330613, 0.953373, 18.147028], [-1.44043, 10.889695, 12.013824], [-1.44043, 10.889695, 15.080426], [-1.44043, 10.889695, 18.147028], [-1.44043, 10.889695, 0.0], [0.070753, 5.041457, 10.480523], [0.070753, 5.041457, 13.547125], [0.070753, 5.041457, 16.613727], [0.070753, 5.041457, 19.680328], [2.994123, 7.278145, 13.547125], [2.994123, 7.278145, 16.613727], [2.994123, 7.278145, 19.680328]]}, "structure_after_relaxing_A": {"symbols": ["O", "O", "O", "O", "O", "O", "O", "O", "O", "O", "O", "O", "O", "O", "O", "O", "O", "O", "O", "O", "O", "O", "O", "O", "O", "O", "O", "O", "O", "O", "O", "O", "O", "O", "O", "O", "O", "O", "O", "O", "O", "O", "Al", "Al", "Al", "Al", "Ga", "Ga", "Ga", "Ga", "Ga", "Ga", "Ga", "Ga", "Ga", "Ga", "Ga", "Ga", "Ga", "Ga", "Ga", "Ga", "Ga", "Ga", "Ga", "Ga", "Ga", "Ga", "Ga", "Ga", "O", "O", "O", "O", "O", "O", "O", "O", "O", "O", "O", "O", "O", "O", "O", "O", "O", "O", "O", "O", "O", "O", "O", "O", "O", "O", "O", "O", "O", "O", "O", "O", "O", "O", "O", "O", "O", "O", "O", "O", "O", "O", "In", "In", "In", "Ga", "Ga", "Ga", "Ga", "Ga", "Ga", "Ga", "Ga", "Al", "Al", "Al", "Ga", "Ga", "Ga", "Ga", "Ga", "Ga", "Ga", "Ga", "Ga", "Ga", "Ga", "Ga", "Ga", "Ga"], "cell": [[5.838, 0.0, 0.0], [-2.859369, 12.045265, 0.0], [0.0, 0.0, 21.21363]], "positions": [[0.168489, 1.91337, -0.026493], [0.183926, 1.983923, 2.978199], [0.177494, 2.003612, 5.98887], [0.179285, 1.929836, 8.986612], [2.827185, 2.155097, 2.982603], [2.827312, 2.160506, 5.98887], [2.819409, 2.132635, 8.978085], [0.100374, 6.018528, 0.007861], [0.072318, 5.963642, 2.994485], [0.071973, 5.954381, 5.98887], [0.098007, 6.014046, 8.957721], [2.886103, 6.000696, 2.983194], [2.891693, 5.9919, 5.98887], [2.899325, 6.019698, 9.011156], [0.191099, 9.96045, -0.069247], [0.175944, 9.942665, 2.986486], [0.175707, 9.945737, 5.98887], [0.180076, 9.951629, 8.982231], [2.810951, 10.096854, 2.979027], [2.815021, 10.093397, 5.98887], [2.810083, 10.070633, 9.004062], [4.321774, 0.040674, 1.482418], [4.33086, 0.058413, 4.491653], [4.329985, 0.050344, 7.48291], [1.637902, 3.950727, 1.488566], [1.644421, 3.952487, 4.491653], [1.644149, 3.954309, 7.478238], [1.5862, 3.909674, 10.352758], [4.17779, 4.10244, 1.520094], [4.179885, 4.078532, 4.491653], [4.183416, 4.08894, 7.454026], [-1.281, 7.9816, 1.481944], [-1.277328, 7.957974, 4.491653], [-1.283336, 7.971236, 7.482399], [-1.245548, 8.022886, 10.495471], [1.380463, 8.114348, 1.47984], [1.374766, 8.095108, 4.491653], [1.377926, 8.103882, 7.480532], [-1.342882, 11.994042, 1.465965], [-1.336313, 12.031837, 4.491653], [-1.336817, 12.013154, 7.495294], [-1.366909, 11.961638, 10.519325], [3.0052, 4.108029, 0.04904], [3.008983, 4.114911, 3.003724], [3.011043, 4.115033, 5.98887], [3.005284, 4.106684, 8.916537], [-0.046848, 7.916317, 2.989501], [-0.04418, 7.902692, 5.98887], [-0.039144, 7.947344, 8.974342], [1.408112, 1.906692, 1.470092], [1.412975, 1.939678, 4.491653], [1.411156, 1.915528, 7.493171], [1.600341, 10.135603, 1.459497], [1.587403, 10.135284, 4.491653], [1.590291, 10.137712, 7.490947], [1.598146, 10.134784, 10.526637], [4.369164, 1.064627, -0.045278], [4.39412, 1.107511, 2.979971], [4.394715, 1.120306, 5.98887], [4.377845, 1.094234, 8.994897], [-1.400184, 10.963589, 2.987428], [-1.401276, 10.966848, 5.98887], [-1.408583, 10.94491, 8.993772], [0.003207, 4.914642, 1.487213], [0.002867, 4.890533, 4.491653], [0.004118, 4.90456, 7.488891], [2.949171, 7.063816, 1.478697], [2.947267, 7.058391, 4.491653], [2.946193, 7.062791, 7.487931], [2.9697, 7.155207, 10.474092], [0.130762, 1.900755, 12.018942], [0.116045, 1.82715, 15.080426], [0.117428, 1.88021, 18.15245], [2.749912, 1.956987, 12.022957], [2.734775, 1.92973, 15.080426], [2.747856, 1.94874, 18.141307], [2.820069, 2.127159, -0.017861], [0.102717, 5.996138, 11.987752], [0.149248, 6.06958, 15.080426], [0.107228, 6.007772, 18.184581], [2.922803, 6.230583, 12.052051], [2.947449, 6.262261, 15.080426], [2.92203, 6.233301, 18.117977], [2.893984, 6.027682, -0.050771], [0.200158, 9.970416, 12.060457], [0.217657, 9.993503, 15.080426], [0.209776, 9.979566, 18.161765], [2.773583, 10.078059, 12.093114], [2.738168, 10.078665, 15.080426], [2.734749, 10.099219, 18.137247], [2.774781, 10.090714, -0.099769], [1.460292, 12.064298, 10.48909], [1.451595, 11.985597, 13.545168], [1.448721, 11.978391, 16.613727], [1.449989, 12.008233, 19.683306], [1.522939, 3.867215, 13.531294], [1.507021, 3.863717, 16.613727], [1.58101, 3.906236, 19.811848], [4.289529, 4.057272, 10.274875], [4.402634, 4.02114, 13.526234], [4.409213, 4.040103, 16.613727], [4.281361, 4.06757, 19.890866], [-1.197512, 8.065247, 13.549257], [-1.200898, 8.090508, 16.613727], [-1.240214, 8.01536, 19.677101], [1.373948, 8.13759, 10.49734], [1.384672, 8.219295, 13.551672], [1.393173, 8.232829, 16.613727], [1.391005, 8.187633, 19.671802], [-1.384585, 11.935774, 13.564642], [-1.392263, 11.906532, 16.613727], [-1.365807, 11.968166, 19.656319], [3.041068, 4.121833, 11.954943], [3.017743, 4.115413, 15.080426], [3.039804, 4.115264, 18.198859], [-0.016754, 7.963508, 12.009458], [0.001959, 8.01616, 15.080426], [-0.011418, 7.975948, 18.163991], [-0.034281, 7.954166, -0.014461], [1.363462, 1.862892, 10.505143], [1.316673, 1.823925, 13.560036], [1.304704, 1.792245, 16.613727], [1.354337, 1.862245, 19.669362], [1.570451, 10.132288, 13.567337], [1.579164, 10.138457, 16.613727], [1.569012, 10.130788, 19.649497], [4.359186, 0.996587, 12.039368], [4.330613, 0.953373, 15.080426], [4.34817, 0.963085, 18.141912], [-1.421979, 10.917437, 12.039691], [-1.44043, 10.889695, 15.080426], [-1.43765, 10.899855, 18.151909], [-1.422154, 10.932669, -0.04171], [0.037671, 4.956034, 10.449063], [0.069875, 5.021986, 13.552467], [0.070753, 5.041457, 16.613727], [0.034511, 4.961827, 19.726257], [2.988606, 7.276611, 13.554652], [2.994123, 7.278145, 16.613727], [2.963026, 7.166097, 19.697342]]}}, "run_times": ["r²SCAN relaxation of a strained layer in the DFT code, 2 runs (20 atoms): 38 to 59 s each on 16 vCPUs (AMD EPYC).", "r²SCAN bands and permittivity of a strained layer in the DFT code, 2 runs (20 atoms): 79 to 86 s each on 16 vCPUs (AMD EPYC).", "r²SCAN, HSE06, dielectric-dependent hybrid and spin–orbit levels of a strained layer in the DFT code, 2 runs (20 atoms): 88 to 95 s each on 16 vCPUs (AMD EPYC).", "r²SCAN relaxation of the superlattice (140 atoms): 233 s on 16 vCPUs (Intel Xeon)."]}